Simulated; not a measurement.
{"formula": "Au4Ga3Sb3", "space_group": "P3m1", "property": "optical response and colour of a metal", "method": {"name": "r²SCAN", "program": "dft", "known_error": "In our tests on 21 metals, its reflectance near 633 nm missed the measured one by 4 percentage points in the median, but by 19 to 28 in copper, TiN and AuAl₂, and in an earlier test by 38 in VN."}, "notes": ["The spectrum is that of independent particles, without local fields or spin–orbit coupling. The free electrons' damping isn't calculated, but taken as 0.1 eV. The transitions between bands are smeared by 0.1 eV, and their lifetimes, which would smooth peaks and dips, are left out.", "A reflectance is a flat surface's at normal incidence, and the colour is that of its mirror reflection in daylight. They and ε are means over polarisations. The film is free-standing and has that mean ε, and the sunlight is AM1.5G. The sphere is far smaller than the wavelength, and a value for a range is a mean over photon energy.", "r²SCAN puts the filled d bands of Au too high, so any transitions from them begin too low, in a true metal by some tenths of an eV.", "The lowest plasmon is taken as the first energy at which ε₁ rises through zero with an ε₂ under 2, or under 5 if that zero is sharp. The strongest peak of energy loss can lie far higher. Over 8 eV ε₁ often grazes zero, so the plasmon can be many eV wide, and another zero could have counted. Its energy hasn't been tested against measurement."], "structure": {"cell": {"a": 4.406, "c": 13.159}, "sites": [["Au", "1a", 0, 0, 0], ["Au", "1a", 0, 0, 0.228], ["Au", "1b", "1/3", "2/3", 0.486], ["Au", "1b", "1/3", "2/3", 0.7094], ["Ga", "1a", 0, 0, 0.4243], ["Ga", "1a", 0, 0, 0.7761], ["Ga", "1b", "1/3", "2/3", 0.2895], ["Sb", "1b", "1/3", "2/3", 0.9177], ["Sb", "1c", "2/3", "1/3", 0.1247], ["Sb", "1c", "2/3", "1/3", 0.5913]], "relaxed_in": "r²SCAN", "starting_structure": "a calculated one, made by putting other elements into a structure from the Materials Project or the Crystallography Open Database and relaxing it with the learned potential PET-OMat"}, "values": {"unscreened_plasma_energy_of_free_electrons_eV": 5.17, "least_unscreened_plasma_energy_over_polarisations_eV": 4.9, "polarisation_of_plasmon_and_onset": "none, as they are those of the mean ε", "lowest_plasmon_eV": 13.0, "interband_onset_eV": null, "reflectance_percent": {"450 nm": 72, "550 nm": 72, "633 nm": 74, "650 nm": 73}, "permittivity_at_633_nm": {"ε1": -19, "ε2": 27}, "interband_ε2": {"0.5 eV": 133, "0.75 eV": 93, "1 eV": 60, "1.25 eV": 46, "1.5 eV": 39, "2 eV": 25, "3 eV": 9.8, "5 eV": 5.1}, "plasmonic_quality_−ε1/ε2_at_633_nm": 0.72, "colour_CIELAB": {"L*": 88, "a*": 1, "b*": 1, "C*": 1}, "sunlight_absorbed_by_an_opaque_piece_percent": 25, "daylight_through_a_10_nm_film_percent": 16, "width_of_hyperbolic_range_eV": 0.0, "absorption_of_a_small_sphere_in_water_um2_per_um3": {"400 to 700 nm": 12, "700 to 1350 nm": 2.8}, "mean_interband_ε2_from_800_to_2500_nm": 67}, "ground_state": {"method": "r²SCAN", "program": "dft", "energy_above_hull_meV_per_atom": 84, "magnetic_order": "none"}, "notes_on_the_results": {"notes": ["The free electrons' plasma energy is 5.17 eV (5.3 across c and 4.9 along c). With the transitions between bands, the lowest plasmon lies at 13.00 eV, where the mean ε₁ rises through zero and ε₂, with the free electrons' part, is 1.0.", "The mean ε₂ of the transitions between bands is already over 1 at 0.3 eV, the lowest energy that is looked at, so no onset is given. A clear window, in which it stays under 1 just above the plasmon, is looked for only where the plasmon lies under 5 eV.", "The absorption of a small sphere of it in water has no strong, clear peak between 0.5 and 5 eV, but rises to 104 μm² per μm³ by 5 eV. The sphere's plasmon needs ε₁ near −3.5 and a small ε₂."]}, "run_times": {"this_property": ["r²SCAN single point with independent-particle optics (10 atoms, 400 k-points, 145 bands, k·p interpolation between the k-points): 2.7 min on 4 vCPUs (AMD EPYC)."]}}